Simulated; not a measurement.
{"formula": "AcBiTiO6", "space_group": "P-31c", "property": "spin–orbit splittings at the band edges", "method": {"name": "r²SCAN with spin–orbit coupling", "program": "dft", "known_error": "In our tests on 11 semiconductors with no atom heavier than tellurium, r²SCAN's split-off energies were typically 5% under the measured ones (in Carrier and Wei, arXiv:cond-mat/0403409), while its gaps are usually too narrow, and its spin splittings have had only one test against measurement (Sakano et al., arXiv:1205.3005)."}, "notes": ["The bands, and so the gap, were made self-consistent with spin–orbit coupling, with no atom moved.", "The crystal has an inversion, which with time reversal keeps every level twofold, so no band's spins are split.", "Coordinates of k are in the reciprocal axes of the conventional cell.", "The remaining notes are on the crystal's structure and ground state.", "The gap in r²SCAN is typically 20 to 30% too narrow, by our tests."], "values": {"r²SCAN_gap_without_the_coupling_eV": 2.33, "r²SCAN_gap_with_the_coupling_eV": 2.34, "valence_top_at": "near k = (0.2, −0.07, 0.16)", "conduction_bottom_at": "Γ", "valence_spin_splitting_meV": 0, "valence_spin_splitting_coefficient_α_eV_Å": 0, "conduction_spin_splitting_meV": 0, "conduction_spin_splitting_coefficient_α_eV_Å": 0}, "structure": {"cell": {"a": 5.389, "c": 10.711}, "sites": [["Bi", "2c", "1/3", "2/3", 0.25], ["Ac", "2b", 0, 0, 0], ["Ti", "2d", "2/3", "1/3", 0.25], ["O", "12i", 0.0171, 0.3858, 0.6442]], "relaxed_in": "r²SCAN", "starting_structure": "a calculated one from the Alexandria database"}, "ground_state": {"method": "r²SCAN", "program": "dft", "energy_above_hull_meV_per_atom": 39, "magnetic_order": "none"}, "notes_on_the_results": {"notes": ["Without the coupling, neither edge is a threefold level that lies clear of the other bands, so no split-off energy is given."]}, "run_times": {"this_property": ["r²SCAN+SOC single point with band energies (18 atoms, 48 k-points, with a search for the band edges over many further k-points): 5.1 min on 16 vCPUs (Intel Xeon)."]}}